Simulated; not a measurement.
{"formula": "AgPdF4", "space_group": "P2_1/c", "property": "electronic permittivity and Born charges", "method": {"name": "HSE06 perturbation theory, with the ions held, on the structure from r²SCAN, in its magnetic order", "program": "dft", "known_error": "In our tests of HSE06 on 15 magnetic insulators, beside four in which it gave no value or didn't finish, the electronic permittivity was typically 6% from the measured one, and no crystal's mean error was much over 10%, except in two compounds of Eu, whose values were 20 and 51% too high, but no tested crystal had a moment on a 4d or 5d metal."}, "notes": ["The indices and the reflectance, at normal incidence, hold well below the gap and above the vibrations, and the polarisability is by Clausius and Mossotti's relation. A single permittivity is a mean over directions, and the single index and the reflectance follow from the mean electronic permittivity. The principal indices are listed lowest first, and the birefringence is their spread.", "Tensors have x along a and y in the plane of a and b, and a Born tensor is that of the atom at its site's listed position, with a row for each direction of the field. An element's sites are numbered in the structure's order.", "The structure's stability wasn't tested in HSE06.", "The remaining notes are on the crystal's structure and ground state.", "r²SCAN can choose the wrong magnetic order, or give one to a crystal that really has none."], "caution": "Some of these results are doubtful; see the notes after them.", "structure": {"cell": {"a": 5.603, "b": 5.317, "c": 5.481, "beta": 97.32}, "sites": [["Ag", "2a", 0, 0, 0], ["Pd", "2d", 0.5, 0, 0.5], ["F", "4e", 0.1868, 0.1507, 0.3917], ["F", "4e", 0.3689, 0.8068, 0.8085]], "relaxed_in": "r²SCAN", "starting_structure": "a calculated one from the Alexandria database"}, "values": {"electronic_permittivity": 4.43, "refractive_index": 2.1, "principal_refractive_indices": [1.934, 2.16, 2.21], "birefringence": 0.277, "reflectance_below_the_gap": 0.127, "electronic_polarisability_Å3_per_formula_unit": 10.3, "electronic_permittivity_tensor": [[4.79, 0, 0.32], [0, 4.66, 0], [0.32, 0, 3.84]], "born_charges_e": [{"site": "Ag", "mean": 1.37, "tensor": [[1.56, -0.03, 0.39], [0.16, 1.16, 0.19], [0.09, -0.01, 1.38]]}, {"site": "Pd", "mean": 3.08, "tensor": [[3.02, 0.09, 0.67], [0, 3.23, -0.64], [0.56, -0.04, 2.99]]}, {"site": "F1", "mean": -1.04, "tensor": [[-1.64, 0.28, -0.63], [0.71, -0.7, 0.35], [-0.41, 0.1, -0.77]]}, {"site": "F2", "mean": -1.19, "tensor": [[-0.65, 0.04, 0.1], [0.14, -1.49, 0.77], [0.08, 0.89, -1.41]]}]}, "ground_state": {"method": "r²SCAN", "program": "dft", "energy_above_hull_meV_per_atom": 11, "magnetic_order": "antiferromagnetic"}, "notes_on_the_results": {"notes": ["Where the gap without exact exchange is narrow or closed, as it is here, HSE06's electronic permittivity can be far off.", "The remaining notes are on the crystal's structure and ground state.", "The crystal's relaxation moved far from the starting structure.", "Started from a learned potential's guess instead, DFT relaxes the crystal into another form, with space group P2_1/c and 13.39 Å³ per atom, which is 6 meV per atom lower, and which the energy above the hull doesn't count.", "Without a U, the gap in r²SCAN of a compound with moments on an open d shell can be several times too narrow."]}, "run_times": {"this_property": ["HSE06 single point (24 atoms, 24 k-points, spin-polarised): 89 s on 16 vCPUs (Intel Xeon).", "HSE06 DFPT permittivity and Born charges with their ground state (24 atoms, 24 k-points, further k-points of its own for the field's response, spin-polarised): 31 min on 32 vCPUs (Intel Xeon).", "Together these used 17 vCPU-hours."]}}